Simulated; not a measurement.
{"formula": "CrSi", "space_group": "P2_13", "property": "surface energy and work function", "of": {"face": "(1 1 1)", "terminations": ["Cr, with 3 Si at 0.72 Å beneath it as cut", "Si, with 3 Cr at 0.84 Å beneath it as cut"]}, "method": {"name": "r²SCAN on a slab", "program": "dft", "known_error": "In our r²SCAN tests on four faces of Fe and Ni, work functions were 0.25 to 1.0 eV too low, and Fe's mean surface energy matched measurement; other magnets' are untested."}, "notes": ["The slab was started in the crystal's magnetic order, and no other was tried at the face.", "The surface stress is rough: in our test on one face of a metal, it went from 0.8 to 1.9 N/m with the mesh and the thickness.", "The moments are sizes, for each element's outermost atoms, however deep those lie. Each is within a sphere whose radius is about 0.4 of its atom's shortest bond, so a change in that bond at the face changes the value by that alone.", "The cut breaks 32.4 Cr–Si (2.42 to 2.60 Å) and 16.2 Cr–Cr (2.80 to 2.87 Å) bonds per nm², for the two new faces together.", "The slab's two sides differ, so its energy and stress are their means, and any pair of numbers is in the order of the terminations.", "The slab is bare and stoichiometric. A learned potential (PET-OMat) chose its cut and starting positions, from which r²SCAN relaxed it, with its middle held. A reconstruction may have been missed, and no other thickness was tried.", "The remaining notes are on the crystal's structure and ground state.", "r²SCAN puts the magnetic metals Cr, Fe and Co too low in energy beside many of their compounds, so one that has been made can seem unstable, most of all where that element is among its competing phases.", "r²SCAN can give a metal moments that are too large, or that the real one lacks, and can choose the wrong order."], "caution": "Some of these results are doubtful; see the notes after them.", "structure": {"cell": {"a": 4.621}, "sites": [["Cr", "4a", 0.1114, 0.1114, 0.1114], ["Si", "4a", 0.4039, 0.4039, 0.4039]], "relaxed_in": "r²SCAN", "starting_structure": "a measured one from the Crystallography Open Database", "slab": {"atoms": 32, "thickness_A": 10.6, "surface_cell": {"a": 6.51, "b": 6.56, "gamma": 119.8}}}, "values": {"mean_surface_energy_J_per_m2": 2.09, "work_function_eV": [4.08, 4.66], "mean_tensile_surface_stress_averaged_over_directions_N_per_m": 0.6, "outer_atoms_move_out_from_slab_middle_A": [{"Cr": 0.03}, {"Si": 0.25}], "moment_within_spheres_of_topmost_atoms_μB": [{"Cr": 3.15}, {"Cr": {"least": 2.47, "greatest": 3.14}}], "their_moment_within_spheres_in_the_crystal_μB": [{"Cr": 1.47}, {"Cr": {"least": 1.47, "greatest": 2.04}}]}, "measured": ["Measured on CrSi (P213): work function 3.47 eV (298 K)."], "ground_state": {"method": "r²SCAN", "program": "dft", "energy_above_hull_meV_per_atom": 70, "magnetic_order": "ferrimagnetic", "kind_of_order_is_decided_in_this_method": false}, "notes_on_the_results": {"notes": ["Another cut of this face, which the learned potential puts about as low or lower, wasn't calculated to the end or failed a check.", "The remaining notes are on the crystal's structure and ground state.", "The magnetic order is undecided, since the lowest states are too close to rank with confidence.", "In its magnetic order, a distortion strains the crystal by up to 0.7% and shifts atoms by up to 0.05 Å, which is averaged out in the structure that is given."]}, "run_times": {"this_property": ["The learned potential PET-OMat, first guess at the structure, which DFT may not use (8 atoms): 9 s on 4 vCPUs (Intel Xeon).", "The learned potential PET-OMat, screening and relaxations of candidate slabs, 3 runs (at most 96 atoms): from 58 s (1 face) to 3.1 min (8 faces) on 16 vCPUs (AMD EPYC), summing to 6.5 min.", "r²SCAN relaxation in a fixed cell, 6 runs (spin-polarised, cell with vacuum): from 9.5 min (24 atoms, 64 k-points, 7 steps) to 2.2 h (64 atoms, 24 k-points, 16 steps) on 16 vCPUs, summing to 5.7 h.", "r²SCAN single point, 11 runs (spin-polarised): from 3.9 min (8 atoms, 2,160 k-points) to 72 min (64 atoms, 49 k-points, cell with vacuum) on 16 vCPUs, summing to 3.4 h.", "Together these used 149 vCPU-hours.", "These runs were for 6 cuts of its faces together."]}}